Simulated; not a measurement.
{"formula": "LaB6", "space_group": "Pm-3m", "property": "the elastic constants, and the bulk, shear and Young's moduli", "method": {"name": "small strains, starting from the crystal as relaxed in optB86b-vdW", "program": "VASP 6.6.1", "run_in": "optB86b-vdW", "as_run": ["VASP strained the relaxed crystal, in optB86b-vdW."], "in_general": "The cell is strained slightly along each independent direction, its atoms are relaxed, and the elastic constants are read from the stresses, in the ground state's own method and magnetic order. The moduli are Hill's means for a dense polycrystal at 0 K. They say how a perfect crystal gives at first, and nothing of when it yields or breaks. Our DFT code, VASP or ABINIT gives the forces and stresses, and our own scripts fit the constants to them. Outside our DFT code they also relax the atoms, and they correct VASP's stress for its cutoff."}, "notes": ["VASP strained the relaxed crystal, in optB86b-vdW."], "values": {"bulk_modulus_in_GPa": 176, "shear_modulus_in_GPa": 131, "Young's_modulus_in_GPa": 314}, "structure": {"cell": {"a": 4.149}, "sites": [["La", "1a", 0, 0, 0], ["B", "6f", 0.1994, 0.5, 0.5]], "relaxed_in": "optB86b-vdW", "starting_structure": "a measured one from the Crystallography Open Database"}, "notes_on_the_results": {"notes": ["Elastic constants in GPa (atoms relaxed under strains of about 2%): C₁₁ = 475, C₁₂ = 27.5, C₄₄ = 89.8.", "A polycrystal, by Hill's mean: bulk modulus 176 GPa, shear modulus 131 GPa, Young's modulus 314 GPa, Poisson's ratio 0.20."]}, "run_times": {"this_calculation": ["The learned potential PET-OMat, finite-difference Hessian to precondition DFT's relaxation, 2 runs (7 atoms): 13 s each on 4 vCPUs (AMD EPYC).", "VASP, optB86b-vdW relaxation in a fixed cell for the elastic constants, 2 runs (7 atoms, 16×16×16 k-mesh, 3 steps): 5.6 to 6.3 min each on 16 vCPUs (AMD EPYC).", "Together these used 3.2 vCPU-hours."]}}